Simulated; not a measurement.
{"material": "amorphous Hf₀.₆B₀.₄O₁.₈ on InGaAs₂", "family": "amorphous insulators on silicon, germanium and other cubic channels", "design": {"channel": "InGaAs2", "host": "Hf", "guest": "B", "share": 0.4, "nitrogen": 0}, "what": "one periodic stack of amorphous Hf₀.₆B₀.₄O₁.₈ and InGaAs₂(001), with two interfaces", "formula": "Ga24Hf33In24As40B22O111", "method": "A stack is periodic, with two abrupt interfaces on InGaAs₂(001), and has no native oxide, interlayer, hydrogen or fixed charge. Both of the channel's faces end in Ga and In. The insulator has just enough extra anions to take the electrons of the faces' cut bonds. The channel is an unstrained, ordered cell of eight atoms, and not a random alloy. The insulator was melted and quenched between the faces by the learned potential PET-MAD, with every mass set to 25 u, under restraints that keep the channel whole, its back bonds free of anions, the anions apart and the film unpolarised. Then r²SCAN relaxed it for up to about eight steps at one k-point, with the channel's inner planes held, and lined up the two sides by the potentials at their atoms. The insulator's edges are medians over 6 cells of the glass alone, which PET-MAD quenched and r²SCAN relaxed. They are from PBE0 with 1/ε∞ of exact exchange, in one snapshot of PET-MAD's zero-point and 300 K vibrations. The channel's edges are HSE06's at r²SCAN's lattice, with the valence edge raised as spin–orbit coupling raises r²SCAN's. The code is our DFT code, but for the channel's lattice and spin–orbit shift and the glass's ε∞, which are VASP's.", "check_against_measurements": {"summary": "This method failed its check, against internal photoemission from one group on 12 channels and photoemission from seven groups on silicon. Between channels, a change in the insulator's conduction edge over the channel's valence edge was 0.68 eV off (root mean square), where 0.5 was allowed and predicting no change gives 0.70. A change of insulator was 0.69 eV off for electrons, against 0.64, and 0.87 for holes, against 0.92. Without silica, both were about twice as far off as predicting no change. Against internal photoemission, the conduction edges of insulators other than silica lay 0.5 eV too low on silicon, on average, and 0.5 eV too high on germanium. Barriers for holes were 0.7 eV too high on average, and Al₂O₃'s and HfO₂'s on silicon 0.9 to 2.3 eV too high. Nine of the alloy channels weren't compared, SiGe among them. The channel's gap, which the barrier for electrons subtracts, is unchecked, as are the density, the permittivity and the bonds.", "properties": {}}, "caveats": ["The potential feels no long-range field, and it sets where the ions near the interface end up, and so the interface's dipole. Melting eight pairs again in r²SCAN moved their mean barriers by up to 0.7 eV, and the standard errors leave that out.", "A stack has a gap if r²SCAN gives it over 0.3 eV at its one k-point. The others are averaged in, and the mean is unsound if they are the majority.", "By our own rule, a cell is partly crystallised if its cations' strongest Bragg peak is over half a perfect crystal's. Glassy ones have 0.15 to 0.4 of it, and some lie between.", "The hybrid's gaps of these glasses can miss those of real films by about 2 eV either way. Silica's is 9.9 eV against a measured 8.9 (Afanas'ev and Stesmans, 2000)."], "against_photoemission": "This very pair wasn't compared. In the check's HfO₂ on InGaAs₂, the insulator's conduction edge over the channel's valence edge is within 0.1 eV of one group's measured value, and the barrier for holes is 0.55 eV above what follows from that group's gap of the insulator. This design may miss by another amount.", "this_stack": {"electron_barrier_ev": 3.662, "hole_barrier_ev": 2.829, "r2scan_gap_at_one_k_point_ev": 1.525}, "mean_of_all_stacks": {"electron_barrier_ev": 3.467, "hole_barrier_ev": 3.024, "percent_with_a_gap": 100.0}, "partly_crystallised": false, "strongest_bragg_peak_of_the_cations": 0.187, "mean_atom_of_the_channel_faces": {"bonds_to_insulator_anions": 2.125, "bonds_to_insulator_cations": 0.0, "bonds_along_the_face": 0.0, "share_with_under_four_bonds": 0.062}, "largest_force_left_ev_angstrom": 0.205, "quench_ps": 13.8, "structure_from_learned_potential": {"lattice_angstrom": [[11.782, 0.0, 0.0], [0.0, 11.782, 0.0], [0.0, 0.0, 33.683]], "sites_fractional": [["Ga", 0.0367, 0.0239, 0.434], ["In", 0.2753, 0.2708, 0.4374], ["Ga", 0.0322, 0.5393, 0.435], ["In", 0.2525, 0.7501, 0.4345], ["Ga", 0.4738, 0.9746, 0.4294], ["In", 0.7453, 0.249, 0.4401], ["Ga", 0.4977, 0.4862, 0.4359], ["In", 0.7369, 0.7525, 0.4381], ["As", 0.1187, 0.3801, 0.3968], ["As", 0.3765, 0.1257, 0.3906], ["As", 0.1138, 0.8713, 0.3922], ["As", 0.3867, 0.6196, 0.3937], ["As", 0.6131, 0.3638, 0.3925], ["As", 0.8865, 0.1258, 0.3969], ["As", 0.6076, 0.8646, 0.3903], ["As", 0.8833, 0.6323, 0.3958], ["Ga", 0.9984, 0.2522, 0.3517], ["In", 0.2454, 0.998, 0.3486], ["Ga", 0.9965, 0.7503, 0.3492], ["In", 0.2499, 0.4986, 0.3497], ["Ga", 0.4981, 0.245, 0.3488], ["In", 0.7506, 0.9995, 0.3515], ["Ga", 0.4955, 0.7425, 0.3481], ["In", 0.7491, 0.4972, 0.3518], ["As", 0.1151, 0.125, 0.3061], ["As", 0.385, 0.375, 0.3061], ["As", 0.1151, 0.625, 0.3061], ["As", 0.385, 0.875, 0.3061], ["As", 0.6151, 0.125, 0.3061], ["As", 0.885, 0.375, 0.3061], ["As", 0.6151, 0.625, 0.3061], ["As", 0.885, 0.875, 0.3061], ["Ga", 0.0, 0.0, 0.2623], ["In", 0.25, 0.25, 0.2623], ["Ga", 0.0, 0.5, 0.2623], ["In", 0.25, 0.75, 0.2623], ["Ga", 0.5, 0.0, 0.2623], ["In", 0.75, 0.25, 0.2623], ["Ga", 0.5, 0.5, 0.2623], ["In", 0.75, 0.75, 0.2623], ["As", 0.1151, 0.375, 0.2186], ["As", 0.385, 0.125, 0.2186], ["As", 0.1151, 0.875, 0.2186], ["As", 0.385, 0.625, 0.2186], ["As", 0.6151, 0.375, 0.2186], ["As", 0.885, 0.125, 0.2186], ["As", 0.6151, 0.875, 0.2186], ["As", 0.885, 0.625, 0.2186], ["Ga", 0.0, 0.25, 0.1749], ["In", 0.25, 0.0, 0.1749], ["Ga", 0.0, 0.75, 0.1749], ["In", 0.25, 0.5, 0.1749], ["Ga", 0.5, 0.25, 0.1749], ["In", 0.75, 0.0, 0.1749], ["Ga", 0.5, 0.75, 0.1749], ["In", 0.75, 0.5, 0.1749], ["As", 0.1151, 0.125, 0.1312], ["As", 0.385, 0.375, 0.1312], ["As", 0.1151, 0.625, 0.1312], ["As", 0.385, 0.875, 0.1312], ["As", 0.6151, 0.125, 0.1312], ["As", 0.885, 0.375, 0.1312], ["As", 0.6151, 0.625, 0.1312], ["As", 0.885, 0.875, 0.1312], ["Ga", 0.9939, 0.0046, 0.087], ["In", 0.2457, 0.2523, 0.0868], ["Ga", 0.0052, 0.5002, 0.0878], ["In", 0.2525, 0.7458, 0.0886], ["Ga", 0.4979, 0.0045, 0.09], ["In", 0.7518, 0.2456, 0.0861], ["Ga", 0.5009, 0.5002, 0.0876], ["In", 0.7574, 0.7449, 0.0881], ["As", 0.1159, 0.3795, 0.0423], ["As", 0.386, 0.1259, 0.045], ["As", 0.1284, 0.8871, 0.047], ["As", 0.3807, 0.6174, 0.0438], ["As", 0.6203, 0.3796, 0.044], ["As", 0.8744, 0.1155, 0.0384], ["As", 0.6263, 0.8884, 0.0509], ["As", 0.8857, 0.6153, 0.0428], ["Ga", 0.9857, 0.2587, 0.0013], ["In", 0.2894, 0.9767, 0.9994], ["Ga", 0.0067, 0.7554, 0.013], ["In", 0.2745, 0.4695, 0.9962], ["Ga", 0.4966, 0.26, 0.0032], ["In", 0.6998, 0.0235, 0.9941], ["Ga", 0.5165, 0.7515, 0.0157], ["In", 0.7779, 0.4596, 0.9964], ["O", 0.423, 0.8918, 0.5803], ["O", 0.1079, 0.0148, 0.7636], ["O", 0.7668, 0.843, 0.8678], ["O", 0.2559, 0.0689, 0.6977], ["O", 0.6094, 0.58, 0.4593], ["O", 0.2622, 0.4991, 0.9359], ["O", 0.7271, 0.4413, 0.8782], ["O", 0.7005, 0.2939, 0.5831], ["O", 0.6622, 0.257, 0.8973], ["O", 0.7522, 0.6197, 0.8164], ["O", 0.1157, 0.8436, 0.7112], ["B", 0.7419, 0.1136, 0.854], ["B", 0.1097, 0.3234, 0.6953], ["O", 0.2033, 0.6448, 0.8266], ["O", 0.7118, 0.7038, 0.5], ["B", 0.6794, 0.6553, 0.959], ["Hf", 0.6087, 0.7333, 0.8091], ["B", 0.9151, 0.4002, 0.4874], ["Hf", 0.3142, 0.086, 0.887], ["Hf", 0.5545, 0.103, 0.5091], ["Hf", 0.3086, 0.6846, 0.7809], ["O", 0.083, 0.2383, 0.6667], ["B", 0.6459, 0.3719, 0.8939], ["O", 0.175, 0.9582, 0.8714], ["O", 0.4854, 0.4836, 0.5382], ["Hf", 0.6664, 0.2657, 0.7176], ["O", 0.2141, 0.3396, 0.7092], ["B", 0.1143, 0.0973, 0.9502], ["O", 0.6506, 0.8589, 0.6798], ["Hf", 0.1228, 0.8014, 0.8367], ["B", 0.1599, 0.827, 0.5452], ["O", 0.8739, 0.9745, 0.6762], ["O", 0.2285, 0.8983, 0.5223], ["Hf", 0.3825, 0.3751, 0.9114], ["O", 0.0584, 0.2089, 0.8743], ["O", 0.6763, 0.2441, 0.4965], ["Hf", 0.1172, 0.8619, 0.9239], ["O", 0.2619, 0.6328, 0.6505], ["B", 0.8971, 0.0334, 0.6419], ["O", 0.2267, 0.0565, 0.9442], ["O", 0.8473, 0.1562, 0.6426], ["Hf", 0.2422, 0.9359, 0.7413], ["O", 0.4554, 0.776, 0.9227], ["O", 0.6407, 0.895, 0.7716], ["O", 0.3174, 0.1977, 0.7672], ["O", 0.7939, 0.355, 0.6885], ["O", 0.8949, 0.1669, 0.5593], ["O", 0.8625, 0.3761, 0.4538], ["O", 0.6099, 0.0602, 0.6239], ["O", 0.1646, 0.0916, 0.4539], ["Hf", 0.988, 0.0086, 0.569], ["O", 0.7036, 0.5062, 0.5177], ["O", 0.9478, 0.4745, 0.6375], ["Hf", 0.577, 0.1208, 0.9147], ["O", 0.9744, 0.8708, 0.8756], ["O", 0.0158, 0.7897, 0.9624], ["O", 0.5007, 0.2745, 0.708], ["B", 0.8903, 0.9275, 0.4932], ["Hf", 0.9844, 0.06, 0.8719], ["O", 0.033, 0.0277, 0.9329], ["O", 0.0131, 0.5287, 0.571], ["O", 0.6899, 0.7374, 0.9313], ["O", 0.0229, 0.0431, 0.6302], ["O", 0.233, 0.4787, 0.5264], ["Hf", 0.7433, 0.6065, 0.8838], ["O", 0.5878, 0.1589, 0.9751], ["O", 0.3162, 0.3245, 0.5839], ["O", 0.9754, 0.0445, 0.8144], ["O", 0.7624, 0.1881, 0.8236], ["O", 0.5919, 0.1554, 0.7868], ["O", 0.2636, 0.2428, 0.499], ["B", 0.972, 0.4596, 0.598], ["O", 0.4304, 0.2056, 0.9087], ["Hf", 0.5444, 0.9997, 0.8035], ["B", 0.1342, 0.2953, 0.8794], ["O", 0.5603, 0.9061, 0.5061], ["Hf", 0.2231, 0.0786, 0.5096], ["B", 0.3388, 0.3161, 0.6226], ["O", 0.621, 0.6562, 0.9933], ["O", 0.657, 0.8163, 0.5848], ["O", 0.529, 0.8661, 0.8393], ["O", 0.0129, 0.3837, 0.7041], ["O", 0.3945, 0.3485, 0.9751], ["O", 0.4936, 0.2545, 0.5343], ["Hf", 0.8998, 0.5239, 0.7019], ["Hf", 0.4044, 0.8539, 0.5198], ["O", 0.1083, 0.4083, 0.875], ["O", 0.0075, 0.7682, 0.7956], ["O", 0.9891, 0.9789, 0.4842], ["O", 0.4433, 0.6858, 0.5247], ["B", 0.6715, 0.592, 0.4937], ["O", 0.6009, 0.6825, 0.866], ["O", 0.5214, 0.6324, 0.6784], ["O", 0.9138, 0.961, 0.754], ["B", 0.4621, 0.5973, 0.55], ["O", 0.1329, 0.6369, 0.4634], ["Hf", 0.7625, 0.952, 0.7187], ["Hf", 0.6307, 0.3612, 0.536], ["Hf", 0.7351, 0.1285, 0.593], ["O", 0.7044, 0.1081, 0.7157], ["O", 0.3085, 0.2174, 0.6442], ["O", 0.2605, 0.9709, 0.615], ["B", 0.3543, 0.111, 0.7891], ["O", 0.2411, 0.8436, 0.7955], ["B", 0.8725, 0.8009, 0.8747], ["Hf", 0.1855, 0.0918, 0.644], ["O", 0.4506, 0.9967, 0.9012], ["O", 0.3998, 0.3942, 0.4642], ["O", 0.8108, 0.7803, 0.7257], ["O", 0.4668, 0.6677, 0.7928], ["O", 0.1857, 0.7152, 0.5432], ["B", 0.7592, 0.5911, 0.7773], ["O", 0.8726, 0.9109, 0.5337], ["O", 0.124, 0.1034, 0.5555], ["O", 0.5437, 0.4165, 0.9069], ["Hf", 0.3539, 0.363, 0.527], ["O", 0.9885, 0.493, 0.4871], ["B", 0.3876, 0.8207, 0.9497], ["Hf", 0.6653, 0.693, 0.7001], ["O", 0.9516, 0.3375, 0.5907], ["Hf", 0.192, 0.6849, 0.6993], ["Hf", 0.5765, 0.9004, 0.6274], ["O", 0.8447, 0.5413, 0.7569], ["B", 0.6853, 0.2198, 0.7955], ["O", 0.4177, 0.888, 0.6486], ["O", 0.369, 0.1012, 0.8292], ["O", 0.8897, 0.3481, 0.9754], ["O", 0.6366, 0.0569, 0.8568], ["O", 0.0738, 0.8661, 0.567], ["O", 0.5675, 0.0829, 0.4525], ["O", 0.3154, 0.7833, 0.7273], ["O", 0.8921, 0.6874, 0.8807], ["Hf", 0.9222, 0.3026, 0.6541], ["O", 0.098, 0.1876, 0.9729], ["O", 0.3769, 0.8692, 0.4579], ["Hf", 0.5957, 0.8496, 0.8966], ["O", 0.3939, 0.0121, 0.7684], ["O", 0.2434, 0.2609, 0.8902], ["O", 0.6635, 0.633, 0.7565], ["O", 0.2355, 0.5838, 0.7416], ["O", 0.6819, 0.0418, 0.5444], ["Hf", 0.1105, 0.5775, 0.5238], ["B", 0.9993, 0.012, 0.7774], ["O", 0.0171, 0.6477, 0.7068], ["Hf", 0.3411, 0.2298, 0.7093], ["O", 0.8239, 0.0889, 0.8807], ["O", 0.1467, 0.7226, 0.8915], ["O", 0.8012, 0.8968, 0.4701], ["O", 0.389, 0.4001, 0.6446], ["O", 0.3911, 0.0445, 0.5156], ["Hf", 0.2017, 0.5469, 0.8799], ["B", 0.9192, 0.2787, 0.5555], ["O", 0.7725, 0.596, 0.6747], ["O", 0.3403, 0.4748, 0.8653], ["O", 0.4313, 0.8594, 0.9865], ["O", 0.8451, 0.9895, 0.6055], ["B", 0.3614, 0.9148, 0.6145], ["O", 0.4588, 0.6147, 0.5901], ["O", 0.907, 0.3379, 0.5219], ["Hf", 0.9718, 0.7947, 0.7406], ["O", 0.2709, 0.8384, 0.9494], ["Hf", 0.411, 0.5671, 0.6423], ["Hf", 0.7041, 0.8596, 0.5321], ["O", 0.7066, 0.3107, 0.7713], ["O", 0.6553, 0.973, 0.9369], ["O", 0.7393, 0.5591, 0.9475]]}, "structure_after_r2scan": {"lattice_angstrom": [[11.782, 0.0, 0.0], [0.0, 11.782, 0.0], [0.0, 0.0, 33.683]], "sites_fractional": [["Ga", 0.045, 0.0224, 0.4381], ["In", 0.2783, 0.2668, 0.4394], ["Ga", 0.0353, 0.5344, 0.4312], ["In", 0.2586, 0.7501, 0.4335], ["Ga", 0.4802, 0.9758, 0.4306], ["In", 0.7501, 0.2447, 0.4401], ["Ga", 0.5082, 0.4832, 0.4358], ["In", 0.7415, 0.7509, 0.4394], ["As", 0.124, 0.3747, 0.3957], ["As", 0.3807, 0.1247, 0.3917], ["As", 0.1164, 0.8728, 0.3934], ["As", 0.3941, 0.6184, 0.3942], ["As", 0.619, 0.3604, 0.3919], ["As", 0.8946, 0.1225, 0.3983], ["As", 0.6129, 0.864, 0.3913], ["As", 0.8851, 0.6333, 0.3952], ["Ga", 0.0001, 0.251, 0.3517], ["In", 0.247, 0.9998, 0.3492], ["Ga", 0.9982, 0.7522, 0.3495], ["In", 0.253, 0.5, 0.3502], ["Ga", 0.4987, 0.2456, 0.3489], ["In", 0.7539, 0.0008, 0.3524], ["Ga", 0.4982, 0.7442, 0.3485], ["In", 0.7508, 0.4983, 0.3519], ["As", 0.1151, 0.125, 0.3061], ["As", 0.385, 0.375, 0.3061], ["As", 0.1151, 0.625, 0.3061], ["As", 0.385, 0.875, 0.3061], ["As", 0.6151, 0.125, 0.3061], ["As", 0.885, 0.375, 0.3061], ["As", 0.6151, 0.625, 0.3061], ["As", 0.885, 0.875, 0.3061], ["Ga", 0.0, 0.0, 0.2623], ["In", 0.25, 0.25, 0.2623], ["Ga", 0.0, 0.5, 0.2623], ["In", 0.25, 0.75, 0.2623], ["Ga", 0.5, 0.0, 0.2623], ["In", 0.75, 0.25, 0.2623], ["Ga", 0.5, 0.5, 0.2623], ["In", 0.75, 0.75, 0.2623], ["As", 0.1151, 0.375, 0.2186], ["As", 0.385, 0.125, 0.2186], ["As", 0.1151, 0.875, 0.2186], ["As", 0.385, 0.625, 0.2186], ["As", 0.6151, 0.375, 0.2186], ["As", 0.885, 0.125, 0.2186], ["As", 0.6151, 0.875, 0.2186], ["As", 0.885, 0.625, 0.2186], ["Ga", 0.0, 0.25, 0.1749], ["In", 0.25, 0.0, 0.1749], ["Ga", 0.0, 0.75, 0.1749], ["In", 0.25, 0.5, 0.1749], ["Ga", 0.5, 0.25, 0.1749], ["In", 0.75, 0.0, 0.1749], ["Ga", 0.5, 0.75, 0.1749], ["In", 0.75, 0.5, 0.1749], ["As", 0.1151, 0.125, 0.1312], ["As", 0.385, 0.375, 0.1312], ["As", 0.1151, 0.625, 0.1312], ["As", 0.385, 0.875, 0.1312], ["As", 0.6151, 0.125, 0.1312], ["As", 0.885, 0.375, 0.1312], ["As", 0.6151, 0.625, 0.1312], ["As", 0.885, 0.875, 0.1312], ["Ga", 0.9899, 0.0083, 0.0868], ["In", 0.2437, 0.2543, 0.0859], ["Ga", 0.0044, 0.499, 0.0883], ["In", 0.2458, 0.753, 0.0886], ["Ga", 0.4943, 0.0078, 0.0887], ["In", 0.7473, 0.2496, 0.085], ["Ga", 0.4982, 0.5028, 0.0868], ["In", 0.7476, 0.7529, 0.0873], ["As", 0.1102, 0.3782, 0.0407], ["As", 0.3818, 0.1278, 0.0426], ["As", 0.125, 0.8964, 0.0455], ["As", 0.3662, 0.6158, 0.0444], ["As", 0.6172, 0.3856, 0.042], ["As", 0.865, 0.1137, 0.0373], ["As", 0.6101, 0.8873, 0.046], ["As", 0.8808, 0.6163, 0.0462], ["Ga", 0.9755, 0.2578, 0.0], ["In", 0.2743, 0.9909, 0.9935], ["Ga", 0.9997, 0.758, 0.0176], ["In", 0.2657, 0.4722, 0.9933], ["Ga", 0.4919, 0.265, 0.0015], ["In", 0.688, 0.0245, 0.9905], ["Ga", 0.4874, 0.7533, 0.0128], ["In", 0.7778, 0.4722, 0.9959], ["O", 0.4366, 0.8891, 0.5791], ["O", 0.09, 0.0096, 0.7506], ["O", 0.7946, 0.8566, 0.8398], ["O", 0.2578, 0.0846, 0.6876], ["O", 0.6215, 0.5759, 0.4592], ["O", 0.2701, 0.5177, 0.9334], ["O", 0.7342, 0.4743, 0.8874], ["O", 0.7149, 0.2854, 0.5837], ["O", 0.6811, 0.2823, 0.9041], ["O", 0.7782, 0.6335, 0.8275], ["O", 0.1487, 0.8679, 0.7007], ["B", 0.762, 0.1596, 0.8512], ["B", 0.0981, 0.3288, 0.6901], ["O", 0.2545, 0.6929, 0.8271], ["O", 0.7214, 0.6977, 0.5012], ["B", 0.6655, 0.6742, 0.9624], ["Hf", 0.6555, 0.7744, 0.8116], ["B", 0.9339, 0.3831, 0.4828], ["Hf", 0.3179, 0.1098, 0.8818], ["Hf", 0.5658, 0.1015, 0.5104], ["Hf", 0.3509, 0.7339, 0.7786], ["O", 0.0764, 0.2538, 0.6597], ["B", 0.6593, 0.3966, 0.9023], ["O", 0.1862, 0.0023, 0.8607], ["O", 0.5023, 0.4862, 0.537], ["Hf", 0.6526, 0.2615, 0.7173], ["O", 0.1974, 0.3469, 0.7085], ["B", 0.1182, 0.1048, 0.9455], ["O", 0.6712, 0.8542, 0.6817], ["Hf", 0.153, 0.8387, 0.8315], ["B", 0.1683, 0.8284, 0.5444], ["O", 0.9007, 0.9819, 0.6816], ["O", 0.2378, 0.9044, 0.5237], ["Hf", 0.3951, 0.394, 0.9105], ["O", 0.0708, 0.2434, 0.874], ["O", 0.6886, 0.241, 0.4979], ["Hf", 0.0593, 0.8452, 0.9203], ["O", 0.3, 0.6484, 0.6519], ["B", 0.9161, 0.0359, 0.6452], ["O", 0.2361, 0.0898, 0.9394], ["O", 0.8663, 0.1543, 0.6414], ["Hf", 0.2563, 0.9698, 0.7344], ["O", 0.3958, 0.7833, 0.9127], ["O", 0.6632, 0.9234, 0.7712], ["O", 0.2863, 0.1586, 0.7615], ["O", 0.7559, 0.3343, 0.6776], ["O", 0.9054, 0.151, 0.5565], ["O", 0.8665, 0.3736, 0.4513], ["O", 0.6207, 0.0498, 0.6235], ["O", 0.1706, 0.0936, 0.4589], ["Hf", 0.9942, 0.0008, 0.5717], ["O", 0.7202, 0.4974, 0.5165], ["O", 0.9464, 0.4735, 0.6271], ["Hf", 0.5876, 0.1424, 0.911], ["O", 0.9858, 0.9019, 0.8636], ["O", 0.9875, 0.7791, 0.9659], ["O", 0.4843, 0.2734, 0.7118], ["B", 0.8997, 0.9204, 0.4964], ["Hf", 0.0103, 0.0917, 0.8643], ["O", 0.0459, 0.0275, 0.9266], ["O", 0.0284, 0.5144, 0.5627], ["O", 0.6558, 0.7575, 0.9347], ["O", 0.0373, 0.0384, 0.6311], ["O", 0.2562, 0.4914, 0.5199], ["Hf", 0.7474, 0.6402, 0.8897], ["O", 0.5833, 0.1647, 0.9728], ["O", 0.3272, 0.3476, 0.5829], ["O", 0.0057, 0.1007, 0.8066], ["O", 0.7808, 0.2438, 0.8237], ["O", 0.6313, 0.1837, 0.7797], ["O", 0.2695, 0.247, 0.502], ["B", 0.9782, 0.4491, 0.5896], ["O", 0.4463, 0.2273, 0.901], ["Hf", 0.57, 0.0346, 0.8024], ["B", 0.1513, 0.3272, 0.8749], ["O", 0.5682, 0.9048, 0.5063], ["Hf", 0.2334, 0.0837, 0.5145], ["B", 0.3508, 0.3381, 0.6217], ["O", 0.5966, 0.6568, 0.9935], ["O", 0.6686, 0.8107, 0.586], ["O", 0.5557, 0.9045, 0.8407], ["O", 0.9981, 0.389, 0.7008], ["O", 0.3876, 0.3528, 0.9735], ["O", 0.5042, 0.2548, 0.5347], ["Hf", 0.9488, 0.5486, 0.7188], ["Hf", 0.4123, 0.8528, 0.5199], ["O", 0.1331, 0.4403, 0.8677], ["O", 0.0478, 0.8049, 0.7878], ["O", 0.9986, 0.9751, 0.4885], ["O", 0.4522, 0.6859, 0.525], ["B", 0.6847, 0.585, 0.4937], ["O", 0.6088, 0.7157, 0.8666], ["O", 0.5664, 0.6331, 0.6785], ["O", 0.8985, 0.9896, 0.7602], ["B", 0.4803, 0.5987, 0.5499], ["O", 0.1341, 0.6358, 0.4584], ["Hf", 0.7665, 0.9624, 0.7201], ["Hf", 0.6436, 0.3572, 0.5377], ["Hf", 0.7482, 0.1202, 0.5951], ["O", 0.6955, 0.106, 0.7072], ["O", 0.3097, 0.2439, 0.6423], ["O", 0.2873, 0.992, 0.6117], ["B", 0.3682, 0.109, 0.7843], ["O", 0.2691, 0.8902, 0.7913], ["B", 0.883, 0.8347, 0.8627], ["Hf", 0.1901, 0.1139, 0.6301], ["O", 0.4477, 0.0132, 0.8998], ["O", 0.4107, 0.3883, 0.463], ["O", 0.8435, 0.7943, 0.7244], ["O", 0.5101, 0.7246, 0.7873], ["O", 0.1875, 0.718, 0.5367], ["B", 0.7982, 0.6078, 0.7888], ["O", 0.8815, 0.8981, 0.5365], ["O", 0.1412, 0.1074, 0.5651], ["O", 0.5565, 0.4354, 0.917], ["Hf", 0.3683, 0.3696, 0.5258], ["O", 0.0069, 0.476, 0.4828], ["B", 0.3368, 0.8241, 0.9438], ["Hf", 0.7051, 0.6927, 0.7058], ["O", 0.952, 0.3297, 0.5827], ["Hf", 0.2279, 0.7108, 0.6988], ["Hf", 0.5911, 0.8907, 0.6304], ["O", 0.891, 0.5581, 0.7728], ["B", 0.7173, 0.2603, 0.7905], ["O", 0.4291, 0.8892, 0.6477], ["O", 0.3932, 0.1186, 0.8239], ["O", 0.8849, 0.3555, 0.975], ["O", 0.6535, 0.1082, 0.8533], ["O", 0.0904, 0.8652, 0.5702], ["O", 0.5754, 0.0835, 0.4535], ["O", 0.3431, 0.8226, 0.7244], ["O", 0.8897, 0.749, 0.891], ["Hf", 0.901, 0.3203, 0.651], ["O", 0.0854, 0.1844, 0.9711], ["O", 0.3825, 0.8689, 0.458], ["Hf", 0.5479, 0.8606, 0.8991], ["O", 0.4347, 0.0319, 0.7631], ["O", 0.2592, 0.2877, 0.8847], ["O", 0.7117, 0.6537, 0.7645], ["O", 0.281, 0.6199, 0.7429], ["O", 0.6942, 0.0366, 0.545], ["Hf", 0.1222, 0.5739, 0.5181], ["B", 0.9973, 0.0406, 0.7733], ["O", 0.0548, 0.6747, 0.7111], ["Hf", 0.325, 0.236, 0.7062], ["O", 0.8466, 0.1167, 0.8737], ["O", 0.1367, 0.7365, 0.8854], ["O", 0.8133, 0.8917, 0.4718], ["O", 0.412, 0.415, 0.6433], ["O", 0.3996, 0.0479, 0.5157], ["Hf", 0.2295, 0.5766, 0.8759], ["B", 0.9344, 0.2616, 0.5494], ["O", 0.8168, 0.5832, 0.6886], ["O", 0.3695, 0.5003, 0.8653], ["O", 0.3975, 0.8518, 0.9791], ["O", 0.8589, 0.9808, 0.6095], ["B", 0.3787, 0.9228, 0.613], ["O", 0.4897, 0.6163, 0.5898], ["O", 0.943, 0.3016, 0.512], ["Hf", 0.0029, 0.8497, 0.7335], ["O", 0.2243, 0.8565, 0.9463], ["Hf", 0.4461, 0.5782, 0.6433], ["Hf", 0.7106, 0.8552, 0.5336], ["O", 0.7361, 0.3401, 0.7624], ["O", 0.6475, 0.9825, 0.9311], ["O", 0.7531, 0.5996, 0.9533]]}, "definitions": "The barrier for holes is the channel's valence edge less the insulator's, and that for electrons is the insulator's conduction edge less the channel's. By our own rule, the glass's valence edge passes over one filled level for every 20 anions, which in oxides usually puts it 0.2 to 0.7 eV under the highest, and with nitrogen can put it further. Its conduction edge passes over up to as many empty levels that are spread over fewer than ten atoms.", "run_times": ["r²SCAN and HSE06 on the channel's crystal in our DFT code (8 atoms): 279 s on 16 vCPUs (AMD EPYC).", "melt, quench and vibrations of the glass with PET-MAD, 6 runs (112 atoms): 1,293 to 2,456 s each on 4 vCPUs (AMD EPYC, Intel Xeon).", "r²SCAN relaxation of the glass in our DFT code, 6 runs (112 atoms): 254 to 1,064 s each on 16 vCPUs (AMD EPYC, Intel Xeon).", "levels of the glass in our DFT code, once with HSE06 and twice with dielectric-dependent PBE0, 6 runs (112 atoms): 406 to 943 s each on 16 vCPUs (AMD EPYC, Intel Xeon).", "melt and quench of the insulator on the channel with PET-MAD, 10 runs (254 atoms): 772 to 2,108 s each on 16 vCPUs (AMD EPYC, Intel Xeon).", "r²SCAN relaxation of the stack in our DFT code, 10 runs (254 atoms): 382 to 795 s each on 16 vCPUs (Intel Xeon)."]}